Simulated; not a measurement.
{"formula": "PaPu2F12", "space_group": "C2/m", "property": "relaxed structure and formation energy", "method": {"name": "r²SCAN+U (U = 1 eV on Pu)", "program": "dft", "known_error": "On 18 oxides and halides of Np and Pu in our tests, each left out of the fit of its elements' energies, it missed measured formation enthalpies by 0.04 eV per atom on average, but, partly against estimated enthalpies, it put some halides 0.05 to 0.27 too low."}, "notes": ["A learned potential took the relaxation's first steps, and DFT finished it. No distortion of lower symmetry was looked for, except any that an order of spins or orbitals brings, so the crystal may be unstable against one.", "The values with spin–orbit coupling rest on a further run, with no atom moved and the spins started along c. All the others leave it out.", "The hull is built from a list of measured and predicted phases of these elements, in the same method. Most of those were relaxed by a learned potential and then loosely by DFT, which in a few left the potential's cell as it was.", "The energies of the metals with a U, and of O₂, F₂ and Cl₂, each have a shift that is fitted to measured formation enthalpies.", "The density takes Pu's mass number as 244.", "The states at the Fermi level are averaged over about 0.1 eV.", "A label such as Pu1 counts that element's sites, in the structure's order.", "The formation energy is relative to tetragonal Pa, Pu's fitted energy and F₂'s fitted energy.", "Our list of phases has no other structure of this formula, so none was compared.", "Few compounds of Pa have been made, so a missing competing phase is likelier than usual.", "The moments on plutonium are the spins alone, without the orbital moment, which opposes the spin and is usually as large or larger. The real moments on plutonium, and their order, may be quite different, or they may vanish. With five 5f electrons plutonium's real moment is about 1 μB at most, and with six it is zero, so a larger spin here doesn't mean a larger real moment.", "Protactinium and plutonium have no stable isotopes, so this crystal is radioactive.", "The formation energy isn't corrected for spin–orbit coupling.", "r²SCAN+U can choose the wrong magnetic order, or give one to a crystal that really has none."], "caution": "Some of these results are doubtful; see the notes after them.", "structure": {"cell": {"a": 13.332, "b": 10.715, "c": 8.353, "beta": 129.14}, "sites": [["Pa", "4g", 0, 0.2187, 0], ["Pu", "4i", 0.1927, 0, 0.8188], ["Pu", "4i", 0.3524, 0, 0.4854], ["F", "2a", 0, 0, 0], ["F", "2c", 0, 0, 0.5], ["F", "4h", 0, 0.3804, 0.5], ["F", "4i", 0.228, 0, 0.5891], ["F", "4i", 0.2921, 0, 0.1576], ["F", "8j", 0.0585, 0.3585, 0.2407], ["F", "8j", 0.0694, 0.1427, 0.8376], ["F", "8j", 0.1738, 0.3385, 0.0845], ["F", "8j", 0.1852, 0.1483, 0.2815]], "relaxed_in": "r²SCAN+U (U = 1 eV on Pu)", "before_relaxation": {"source": "a guess, made by putting other elements into another crystal's structure, and relaxing or resizing it with learned potentials", "space_group": "C2/m", "cell": {"a": 13.157, "b": 10.71, "c": 8.285, "beta": 128.9}, "sites": [["Pa", "4g", 0, 0.2182, 0], ["Pu", "4i", 0.1938, 0, 0.8198], ["Pu", "4i", 0.3504, 0, 0.4834], ["F", "2a", 0, 0, 0], ["F", "2c", 0, 0, 0.5], ["F", "4h", 0, 0.3816, 0.5], ["F", "4i", 0.2289, 0, 0.5884], ["F", "4i", 0.2907, 0, 0.1571], ["F", "8j", 0.0597, 0.3598, 0.2419], ["F", "8j", 0.069, 0.1441, 0.8348], ["F", "8j", 0.1766, 0.3347, 0.0848], ["F", "8j", 0.1855, 0.1469, 0.2873]]}}, "values": {"formation_energy_eV_per_atom": -4.021, "energy_above_hull_meV_per_atom": 21, "band_gap_eV": 0.0, "states_at_fermi_level_per_eV_per_atom": 0.61, "unenhanced_sommerfeld_coefficient_mJ_per_K2_per_mol_of_atoms": 1.44, "density_g_per_cm3": 6.8, "volume_Å3_per_atom": 15.43, "magnetic_order": "ferromagnetic", "kind_of_order_is_decided_in_this_method": false, "net_moment_μB_per_formula_unit": 9.0, "band_gap_with_spin_orbit_eV": 0.0, "states_at_fermi_level_with_spin_orbit_per_eV_per_atom": 0.57, "dimensions_of_bonding": 3, "is_polar": false, "nearest_neighbours_Å": {"Pa–F": 2.21, "Pu–F": 2.24}, "neighbours": {"Pa": "9 F at 2.21 to 2.34 Å", "Pu1": "7 F (3 at 2.24, 2 at 2.25 and 2 at 2.32 Å)", "Pu2": "8 F at 2.29 to 2.37 Å", "F1": "2 Pa at 2.34 Å (180° apart)", "F2, F4 and F5": "2 Pu at 2.24 to 2.32 Å (155 to 180° apart)", "F3": "2 Pu at 2.29 Å (112° apart)", "F6, F7, F8 and F9": "1 Pa at 2.21 to 2.33 Å and 1 Pu at 2.24 to 2.37 Å"}, "shortest_distances_of_other_pairs_Å": {"Pu–Pu": 3.79}, "lowest_mixture_of_other_formulas": [{"formula": "PaF5", "space_group": "I-42d", "share_of_atoms": 0.4, "formation_energy_eV_per_atom": -4.045, "structure_is_from": "our own calculations"}, {"formula": "PuF4", "space_group": "C2/c", "share_of_atoms": 0.333, "formation_energy_eV_per_atom": -3.89, "structure_is_from": "the Materials Project"}, {"formula": "PuF3", "space_group": "P6_3cm", "share_of_atoms": 0.267, "formation_energy_eV_per_atom": -4.229, "structure_is_by_analogy": true}], "energy_above_that_mixture_meV_per_atom": 21}, "notes_on_the_results": {"notes": ["Through its 9 F, Pa shares corners with 1 Pa and 8 Pu. Through its 7 F, Pu1 shares corners with 4 Pa and 3 Pu. Through its 8 F, Pu2 shares an edge with 1 Pu, and corners with 4 Pa and 2 Pu.", "The relaxed crystal is itself among the listed phases, one built by analogy with a form of ThZr₂F₁₂.", "The magnetic order is undecided, since the lowest states are too close to rank with confidence.", "Occupations of the f shells' natural orbitals, out of 1 for each spin, with U = 1 eV on Pu: Pu1, majority 0.99 × 4, 0.47, 0.08, 0.06 and minority 0.06, 0.05, 0.04, 0.03 × 2, 0.02 × 2; Pu2, majority 0.99 × 4, 0.56, 0.07, 0.05 and minority 0.05, 0.04, 0.03 × 2, 0.02 × 3. These 5f orbitals are found without spin–orbit coupling, which would mix them, so the real states are combinations of them.", "The electrons with a U may settle in several states, and this is the lowest that a search found in this cell.", "Any gap is under 0.05 eV. Its Fermi level lies less than 0.1 eV above a gap of about 1.4 eV, with 2 electrons between them for every 30 atoms, and about 0.1 eV below a gap of about 0.4 eV, with 2 holes between them for every 30 atoms. r²SCAN puts the filled 5f levels of protactinium too high and the empty ones too low, which can close a gap, and then makes its magnetic order unreliable. Such salts are usually insulators, so the real crystal may well have a gap."]}, "run_times": {"relaxation_and_ground_state": ["The learned potential PET-OMat, first guess at the structure, which DFT may not use (30 atoms): 14 s on 4 vCPUs (Intel Xeon).", "r²SCAN+U single point, 33 runs (spin-polarised): from 99 s (60 atoms, 30 k-points, light settings) to 45 min (60 atoms, 96 k-points) on 16 vCPUs, summing to 3.5 h.", "r²SCAN+U single point, 2 runs (60 atoms, 32 k-points, spin-polarised, light settings): 17 to 52 min each on 32 vCPUs (Intel Xeon).", "r²SCAN+U single point, 2 runs (30 atoms, 16 k-points, spin-polarised, light settings): 2.7 min each on 4 vCPUs (Intel Xeon).", "r²SCAN+U search for the lowest filling of the orbitals, 2 runs (30 atoms, 2×2×2 k-mesh, spin-polarised, light settings): 2.3 to 17 min each on 4 vCPUs (Intel Xeon).", "r²SCAN+U relaxation (30 atoms, 100 k-points, spin-polarised, 9 steps): 16 min on 16 vCPUs (Intel Xeon).", "r²SCAN+U single point, with its SCF unconverged, 2 runs (60 atoms, 32 k-points, spin-polarised, light settings): 9.9 to 12 min each on 16 vCPUs (Intel Xeon).", "r²SCAN+U single point with band energies, 2 runs (30 atoms, 192 k-points, spin-polarised): 5.5 min (bands at 37 k-points) and 9.7 min (bands at 139 k-points) on 16 vCPUs (Intel Xeon).", "r²SCAN+U single point with density of states (30 atoms, 45 k-points, 360-point k-mesh for the density of states, spin-polarised): 4.6 min on 16 vCPUs (Intel Xeon).", "r²SCAN+U+SOC single point with density of states (30 atoms, 45 k-points, 360-point k-mesh for the density of states): 22 min on 32 vCPUs (Intel Xeon).", "Together these used 122 vCPU-hours."]}}